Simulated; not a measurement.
{"formula": "VS3", "space_group": "P2_1/m", "property": "one free layer's structure and bands, and the energy to peel it off the crystal", "method": {"name": "r²SCAN+rVV10", "program": "dft", "known_error": "Layers with moments or a Hubbard U are all but untested against measurement, and in our tests of r²SCAN+rVV10 on others its exfoliation energies lay within the wide scatter of measurements for three crystals and 35% under the one measurement for a fourth, and of gapless layers only graphene has been compared, whose work function it put 0.3 eV too low."}, "notes": ["The layer's values leave out spin–orbit coupling.", "The free layer keeps the order of spins that it has within the crystal, and no other was tried.", "r²SCAN can give a metal moments that the real one lacks, so the layer's may be false, and so may the bands that it has with them.", "The crystal's spins or orbitals distort it. The bulk structure given here averages that out, but the layer keeps it, and its strain and contacts are counted from the distorted crystal.", "The shortest contact between the crystal's layers is S–S.", "The layer was relaxed with about 14 Å of vacuum between its images, keeping its symmetry, and wasn't tested for distortions or unstable vibrations. Its cell is converged to about 0.3% by its stress, with any steps made between relaxations in fixed cells.", "The space group and the ground state are the bulk crystal's, as are the sizes of the errors in the later notes, though their warnings about the method hold for the layer too.", "The remaining notes are on the crystal's structure and ground state.", "Without a U, r²SCAN+rVV10 can turn an insulating sulfide or selenide with moments into a metal, as r²SCAN did GaV₄S₈ in our tests, though most such metals had no gap in HSE06 either."], "caution": "Some of these results are doubtful; see the notes after them.", "values": {"exfoliation_energy_meV_per_Å2": null, "exfoliation_energy_without_relaxing_the_layer_meV_per_Å2": 24.8, "layer_band_gap_eV": null, "layer_spacing_in_the_crystal_Å": 8.82, "shortest_contact_between_layers_Å": 3.33}, "structure": {"free_layer": {"layer_group_in_its_standard_setting": "p-1", "cell": {"a": 6.516, "b": 14.941, "gamma": 102.75}, "columns": ["element", "x", "y", "height_Å", "moment_within_its_sphere_μB"], "atoms": [["V", 0.3628, 0.4974, -1.75, 0.67], ["V", 0.8842, 0.4845, -1.693, 1.25], ["V", 0.7304, 0.7543, -1.493, 0.47], ["V", 0.2682, 0.755, -1.484, 0.49], ["V", 0.9181, 0.0878, -1.271, -0.88], ["V", 0.4215, 0.0872, -1.267, 0.75], ["V", 0.5785, 0.9128, 1.267, 0.75], ["V", 0.0819, 0.9122, 1.271, -0.88], ["V", 0.7318, 0.245, 1.484, 0.49], ["V", 0.2696, 0.2457, 1.493, 0.47], ["V", 0.1158, 0.5155, 1.693, 1.25], ["V", 0.6372, 0.5026, 1.75, 0.67], ["S", 0.1193, 0.4861, -3.563, -0.04], ["S", 0.6297, 0.4945, -3.472, -0.05], ["S", 0.0347, 0.8222, -2.926, -0.02], ["S", 0.6405, 0.0302, -2.877, 0.0], ["S", 0.9635, 0.6846, -2.87, -0.03], ["S", 0.1395, 0.0283, -2.847, 0.0], ["S", 0.542, 0.8356, -2.808, -0.13], ["S", 0.4481, 0.656, -2.717, -0.08], ["S", 0.2094, 0.1654, -2.679, 0.0], ["S", 0.7109, 0.1689, -2.638, -0.02], ["S", 0.07, 0.3727, -2.33, -0.03], ["S", 0.5596, 0.3805, -2.295, -0.04], ["S", 0.1606, 0.585, -0.555, -0.09], ["S", 0.6691, 0.5758, -0.552, -0.07], ["S", 0.337, 0.9218, -0.487, -0.06], ["S", 0.8333, 0.9228, -0.473, -0.03], ["S", 0.4966, 0.2423, -0.285, -0.07], ["S", 0.9989, 0.2404, -0.173, 0.0], ["S", 0.0011, 0.7595, 0.173, 0.0], ["S", 0.5034, 0.7577, 0.285, -0.07], ["S", 0.1667, 0.0772, 0.473, -0.03], ["S", 0.663, 0.0782, 0.487, -0.06], ["S", 0.3309, 0.4242, 0.552, -0.07], ["S", 0.8394, 0.415, 0.555, -0.09], ["S", 0.4404, 0.6195, 2.295, -0.04], ["S", 0.93, 0.6273, 2.33, -0.03], ["S", 0.2891, 0.831, 2.638, -0.02], ["S", 0.7906, 0.8346, 2.679, 0.0], ["S", 0.5519, 0.344, 2.717, -0.08], ["S", 0.458, 0.1644, 2.808, -0.13], ["S", 0.8605, 0.9717, 2.847, 0.0], ["S", 0.0365, 0.3154, 2.87, -0.03], ["S", 0.3595, 0.9698, 2.877, 0.0], ["S", 0.9653, 0.1778, 2.926, -0.02], ["S", 0.3703, 0.5055, 3.472, -0.05], ["S", 0.8807, 0.5139, 3.563, -0.04]], "relaxed_in": "r²SCAN+rVV10"}, "bulk_crystal": {"cell": {"a": 9.308, "b": 3.217, "c": 14.478, "beta": 108.67}, "sites": [["V", "2e", 0.1438, 0.25, 0.1162], ["V", "2e", 0.1802, 0.25, 0.7912], ["V", "2e", 0.8003, 0.25, 0.4621], ["S", "2e", 0.0211, 0.25, 0.2455], ["S", "2e", 0.056, 0.25, 0.5909], ["S", "2e", 0.0552, 0.25, 0.9342], ["S", "2e", 0.2559, 0.25, 0.4303], ["S", "2e", 0.4014, 0.25, 0.5701], ["S", "2e", 0.6775, 0.25, 0.0978], ["S", "2e", 0.6753, 0.25, 0.9053], ["S", "2e", 0.6916, 0.25, 0.2796], ["S", "2e", 0.7028, 0.25, 0.7705]], "relaxed_in": "r²SCAN+rVV10", "starting_structure": "a guess, made by putting other elements into another crystal's structure, and relaxing or resizing it with learned potentials"}}, "ground_state": {"method": "r²SCAN+rVV10", "program": "dft", "energy_above_hull_meV_per_atom": 88, "magnetic_order": "ferrimagnetic", "kind_of_order_is_decided_in_this_method": false}, "notes_on_the_results": {"notes": ["As the free layer relaxes it breaks or forms bonds (S–S goes from 2.60 to 2.01 Å), so it's no longer the crystal's layer. So the relaxed layer's figures are unreliable, and none is given as a value. Its structure is given as its runs left it.", "The remaining notes are on the crystal's structure and ground state.", "Another structure of this formula, one built by analogy with a form of NbS₃, in space group P2_1/m too but with its atoms arranged differently, lies 64 meV per atom below the crystal.", "DFT often gives a metal weak moments that the real one lacks, so this one's may not be real.", "In its magnetic order, a distortion shifts atoms by up to 0.01 Å, which is averaged out in the structure that is given."]}, "run_times": {"this_property": ["r²SCAN+rVV10 single point, 13 runs (48 atoms, spin-polarised): from 1.7 min (36 k-points, cell with vacuum) to 8.6 min (288 k-points) on 16 vCPUs (AMD EPYC), summing to 83 min.", "r²SCAN+rVV10 relaxation in a fixed cell, 7 runs (48 atoms, 36 k-points, spin-polarised, cell with vacuum): from 3.1 min (6 steps) to 8.6 min (13 steps) on 16 vCPUs (AMD EPYC), summing to 39 min.", "r²SCAN+rVV10 single point with band energies, 2 runs (48 atoms, 36 k-points, spin-polarised, cell with vacuum): 4.2 min (bands at 86 k-points) and 4.6 min (bands at 74 k-points) on 16 vCPUs (AMD EPYC).", "Together these used 35 vCPU-hours."]}}